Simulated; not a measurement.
{"title": "F* + H* → HF(g), at neighbouring atoms of two dimers in one row (Si–F and Ge–H) on Si(001)-2×1", "sort": "recombinative desorption", "process": "epitaxy on Si from the vapour, or its doping, pretreatment or contamination", "equation": "F* + H* → HF(g)", "surface": "Si(001)-2×1: rows of dimers, eight to a cell. It is clean but for the reacting site. The site is neighbouring atoms of two dimers in one row (Si and Ge), of which the first bears F and the second H. In the equation, * marks a group on the surface.", "series": [{"series": "recombinative desorption, as the reaction changes (crystal: Si; face: (001)-2×1; cover of the other sites: none; site: neighbouring atoms of two dimers in one row; site's atoms: Si and Ge)", "what_changes": "the reaction", "here": "F* + H* → HF(g), at neighbouring atoms of two dimers in one row (Si–F and Ge–H)"}, {"series": "recombinative desorption, as the site's atoms change (reaction: F* + H* → HF(g); crystal: Si; face: (001)-2×1; cover of the other sites: none; site: neighbouring atoms of two dimers in one row)", "what_changes": "the site's atoms", "here": "at neighbouring atoms of two dimers in one row (Si–F and Ge–H)"}, {"series": "recombinative desorption, as the site changes (reaction: F* + H* → HF(g); crystal: Si; face: (001)-2×1; cover of the other sites: none; site's atoms: Si and Ge)", "what_changes": "the site", "here": "at neighbouring atoms of two dimers in one row (Si–F and Ge–H)"}, {"series": "recombinative desorption, as the cover of the other sites changes (reaction: F* + H* → HF(g); crystal: Si; face: (001)-2×1; at neighbouring atoms of two dimers in one row (Si–F and Ge–H))", "what_changes": "the cover of the other sites", "here": "none"}], "method": {"slab": "The slab has 7 atomic layers, and was built at the bulk's r²SCAN+rVV10 lattice constants. Its lowest two layers are held, as is the underside's ending of H. The top's reconstruction and cover were chosen, and weren't tested against others. For this record DFT relaxed all but the 64 held atoms of the slab's 146 (GeSi₁₁₁H₃₃F), in a periodic cell of 15.37 by 15.37 Å at 90° (2.36 nm²) that is 22.5 Å high. Any DFT that went into making the slab beforehand, as for its lattice constants, was done in our DFT code, another plane-wave PAW code.", "dft": "Plane-wave PAW DFT in VASP 6.6.1, with a cutoff of 500 eV, the single k-point (0.25, 0.25), Gaussian smearing of 0.02 eV and a dipole correction. Each gas is one molecule in a box, at the same cutoff. The PAW datasets are VASP's F_GW_new, Ge_d, H_GW and Si, whose projectors are applied in real space on slabs. Structures were converged on r²SCAN+rVV10's own forces, to 0.03 eV/Å unless a doubt says otherwise, by our optimiser, in which a learned potential only chooses the next point. Each energy is then a single point from a fresh start, with its total moment held at a whole number. Where a closed shell on a slab had orbitals that polarise easily, or a narrow gap, a start with opposed moments was tried too, and a triplet if that won, if the gap was narrow or, in r²SCAN+rVV10, if one atom had filled and empty levels close together. A molecule with a small gap was tried at other total moments. Other methods began from r²SCAN+rVV10's moments, and on a slab kept an open shell's total. The lowest state is given, and that search can miss a lower one. The values in HSE06-D3(BJ), rev-vdW-DF2 and RPBE are such single points on r²SCAN+rVV10's structures, and not those methods' own minima or saddles. RPBE has no dispersion term, so can put a state that dispersion binds, as it does a large adsorbed molecule, far too high. Short launches in RPBE start each run, seed its spins, and print the charges of r²SCAN+rVV10's orbitals, which they then hold still. Their energies and forces, of which VASP can warn, aren't used.", "search": "Paths were searched with the potential PET-MAD (PET-MAD-S 1.6, learned from r²SCAN without spin), with D3(BJ) added. From 1 choice of reacting atoms it relaxed 95 poses with the bonds half made, tried to climb from 1 of them to saddles, and drove the bonds from 10 other starts, and found 11 paths, repeats included. One of the lowest paths was then tried in DFT. Each saddle has a negative curvature in DFT, and was followed down on both sides. A lower path, or another reaction altogether, may exist.", "zero_point_terms": "They are harmonic, from the vibrations of 9 atoms at and around the reacting bonds, with all the others held. Each is for r²SCAN+rVV10's own states, and needn't suit a method whose value is between others. DFT's are from central differences of 0.03 Å, which soften the turning of an X–H, so that a free H₂'s or HF's reads up to about 200i cm⁻¹. "}, "known_errors": ["This sort of step missed our check against measurements. Against 6 measured barriers to the desorption of H₂ from Si, Ge and diamond, and of HCl and HBr from Ge, with zero-point terms added and the lowest of our mechanisms for each, r²SCAN+rVV10 was off by 0.33 eV on average (15% of their mean size), and too high in 4. On the same structures the error was 0.34 eV (15%) in HSE06-D3(BJ), 0.43 eV (19%) in rev-vdW-DF2, 0.49 eV (21%) in RPBE. Of 8 differences over 0.3 eV between those cases, r²SCAN+rVV10 had the right sign in 8, and was off by 0.63 eV (39%) on average. Most of the references rest on desorption peaks with an assumed prefactor, and are uncertain by about 15%. The largest misses, on diamond, are each for one mechanism. These checks, and any counts of repeated searches, are from calculations in our DFT code, another code. On our DFT code's structures for 81 cases, VASP's barriers and energies differed from that code's by a mean 0.016 eV in r²SCAN+rVV10 (1.4% of their mean size), by 0.009 eV or less in HSE06-D3(BJ) and RPBE (under 1%), and by 0.031 eV in rev-vdW-DF2 (3%). In the 38 quickest of 64 cases that were repeated whole, r²SCAN+rVV10's values differed by a median 0.013 eV (1%). But three of those searches ended with another path or site, and had values up to fourfold, or 1.5 eV, apart.", "In 94 random steps of this kind, a second search with two to four times the tries found a path more than 0.1 eV lower, or one with no barrier, in 6, where barriers averaged 1.0 eV. Six slower ones hadn't ended, and neither search can find a mechanism that wasn't among its routes.", "In our DFT code, a finer k-mesh moved barriers and reaction energies by under 0.01 eV on average (under 1%), and by 0.17 eV at most.", "Energies are electronic ones, extrapolated to no smearing, with no zero-point, thermal or entropy terms and no spin–orbit coupling. They hold for this slab and coverage, and the slab's size wasn't varied for this case."], "reacting_bonds": {"site_and_mechanism": "the two groups join and leave", "bonds_to_form": ["F145–H146"], "bonds_to_break": ["Ge15–H146"], "bonds_free_to_break_or_stay": ["Si11–F145"]}, "outcome": "One saddle was found on the path. The path's largest rise is from the surface before the step to the products apart.", "values": [{"quantity": "barrier", "definition": "The energy of the saddle less that of the surface before the step.", "eV": {"r²SCAN+rVV10": 2.53, "HSE06-D3(BJ)": 2.5, "rev-vdW-DF2": 2.07, "RPBE": 2.2}, "agreement": "The slab's 3 methods with dispersion span 0.46 eV, or 18% of r²SCAN+rVV10's value.", "zero_point_term_to_add_eV": {"r²SCAN+rVV10": -0.09}}, {"quantity": "reverse barrier", "definition": "The energy of the saddle less that of the path's end.", "eV": {"r²SCAN+rVV10": 0.1, "HSE06-D3(BJ)": 0.24, "rev-vdW-DF2": 0.13, "RPBE": 0.27}, "agreement": "The slab's 3 methods with dispersion span 0.14 eV.", "zero_point_term_to_add_eV": {"r²SCAN+rVV10": -0.1}}, {"quantity": "largest rise", "definition": "Each method's own largest rise from one state to a later one, between the reactants and the products, among the states that it calculated. In r²SCAN+rVV10 it's from the surface before the step to the products apart.", "eV": {"r²SCAN+rVV10": 2.57, "HSE06-D3(BJ)": 2.5, "rev-vdW-DF2": 2.07, "RPBE": 2.2}, "agreement": "The slab's 3 methods with dispersion span 0.50 eV, or 19% of r²SCAN+rVV10's value.", "zero_point_term_to_add_eV": {"r²SCAN+rVV10": -0.04}}, {"quantity": "reaction energy", "definition": "The energy of the products apart less that of the surface before the step. It's negative where the step releases energy. The surface after is the lowest of 3 relaxed forms.", "eV": {"r²SCAN+rVV10": 2.57, "HSE06-D3(BJ)": 2.34, "rev-vdW-DF2": 2.02, "RPBE": 1.76}, "agreement": "The slab's 3 methods with dispersion agree on the sign, and span 0.55 eV, or 21% of r²SCAN+rVV10's value. RPBE, without dispersion, has the same sign as r²SCAN+rVV10.", "zero_point_term_to_add_eV": {"r²SCAN+rVV10": -0.04}}, {"quantity": "reaction energy before anything leaves", "definition": "The energy of the path's end less that of the surface before the step.", "eV": {"r²SCAN+rVV10": 2.43, "HSE06-D3(BJ)": 2.27, "rev-vdW-DF2": 1.93, "RPBE": 1.93}, "agreement": "The slab's 3 methods with dispersion agree on the sign, and span 0.50 eV, or 21% of r²SCAN+rVV10's value. RPBE, without dispersion, has the same sign as r²SCAN+rVV10.", "zero_point_term_to_add_eV": {"r²SCAN+rVV10": 0.01}}, {"quantity": "desorption energy of what leaves", "definition": "The energy of the products apart less that of the path's end. It includes the surface's relaxation afterwards, and no barrier to it was searched for.", "eV": {"r²SCAN+rVV10": 0.14, "HSE06-D3(BJ)": 0.07, "rev-vdW-DF2": 0.09, "RPBE": -0.17}, "agreement": "The slab's 3 methods with dispersion agree on the sign, and span 0.07 eV, or 50% of r²SCAN+rVV10's value. RPBE, without dispersion, has the opposite sign to r²SCAN+rVV10.", "zero_point_term_to_add_eV": {"r²SCAN+rVV10": -0.05}}], "rate_constants": {"about": "log₁₀ of rates in s⁻¹ over one saddle at one site, by harmonic transition-state theory. Each takes its method's energies, and r²SCAN+rVV10's quantum vibrations of the atoms that the zero-point terms cover, with those under 50 cm⁻¹ raised to that. The spread is that of the methods with dispersion. It isn't the whole error, since tunnelling, other paths, anharmonic motion and the other atoms' entropy are left out. None is given where a barrier is too low for the theory, or from a molecule that the method binds by under 3kT. They haven't been checked against measurements, and aren't rates of growth or etching.", "tables": [{"of": "From the surface before the step over the saddle.", "rates": [{"celsius": 400, "log10_per_second": {"r²SCAN+rVV10": -5.3, "HSE06-D3(BJ)": -5.1, "rev-vdW-DF2": -1.8, "RPBE": -2.8}, "spread_in_decades": 3.5}, {"celsius": 600, "log10_per_second": {"r²SCAN+rVV10": -1.0, "HSE06-D3(BJ)": -0.9, "rev-vdW-DF2": 1.7, "RPBE": 0.9}, "spread_in_decades": 2.7}, {"celsius": 800, "log10_per_second": {"r²SCAN+rVV10": 1.7, "HSE06-D3(BJ)": 1.8, "rev-vdW-DF2": 3.8, "RPBE": 3.2}, "spread_in_decades": 2.1}, {"celsius": 1000, "log10_per_second": {"r²SCAN+rVV10": 3.5, "HSE06-D3(BJ)": 3.6, "rev-vdW-DF2": 5.3, "RPBE": 4.8}, "spread_in_decades": 1.8}]}]}, "notes": ["The path was built on another form of the surface, to which the potential relaxed it. In DFT that lies 0.17 eV below the prepared one, whose place it takes as the reference.", "HSE06-D3(BJ)'s exact exchange is on VASP's coarser grid (PRECFOCK = Fast). "], "states": {"about": "All of these are r²SCAN+rVV10's, unless a key names another method. An atom's number is its place in the cell, and a bonded neighbour is any atom within about 1.3 times the sum of the covalent radii, which at a saddle can be a mere contact. Energies count from the surface before the step, with any arriving gas far away. An imaginary wavenumber is from DFT's curvature along a direction that the optimiser's model gave, so its size is roughly a lower limit. Stiff vibrations are the harmonic ones above 1300 cm⁻¹, of the atoms around the reacting bonds alone. An atom's moment is that within its Voronoi cell. A slab's gap and edges are those of the whole thin slab at its k-points, surface states and underside included, so they aren't the material's own. Those points omit Γ, so they can overstate even the slab's gap, and serve only to compare states. Where a molecule has no bound empty level, its LUMO is a state of its box. The dipole is the whole cell's, and is positive where its positive end is on top. Bader's charges are left out where their basins were doubtful, and on a slab with covalent bonds between like atoms, where their signs can mislead. Hirshfeld's are on another scale, and are usually several times smaller. ", "in_order": [{"state": "the surface before the step", "is": "a minimum", "energy_eV": 0.0, "lengths_Å": {"F145–H146": 3.86, "Ge15–H146": 1.53, "Si11–F145": 1.61}, "stiff_vibrations_per_cm": [2081], "bonded_neighbours_Å": {"Si11": "F145 1.61, Si27 2.35, Si23 2.35, Si12 2.39", "Ge15": "H146 1.53, Si27 2.39, Si31 2.40, Si16 2.45", "F145": "Si11 1.61", "H146": "Ge15 1.53"}, "hirshfeld_charges_e": {"Si11": 0.18, "Ge15": 0.05, "F145": -0.2, "H146": -0.05}, "moments_muB": {"cell": 0.0, "Si16": -0.62, "Si12": 0.62}, "gap_eV": {"r²SCAN+rVV10": 0.59, "HSE06-D3(BJ)": 0.94}, "band_edges_from_the_vacuum_eV": {"r²SCAN+rVV10": {"highest_filled": -5.33, "lowest_empty": -4.74}, "HSE06-D3(BJ)": {"highest_filled": -5.48, "lowest_empty": -4.53}}, "dipole_e_Å": -0.35}, {"state": "the path's start", "is": "a minimum", "energy_eV": 0.0, "lengths_Å": {"F145–H146": 3.92, "Ge15–H146": 1.53, "Si11–F145": 1.61}}, {"state": "the saddle", "is": "a saddle", "energy_eV": 2.53, "lengths_Å": {"F145–H146": 1.12, "Ge15–H146": 2.0, "Si11–F145": 1.9}, "angles_deg": {"Ge15–H146–F145": 158, "Si11–F145–H146": 105}, "imaginary_wavenumber_per_cm": 556, "bonded_neighbours_Å": {"Si11": "F145 1.90, Si27 2.34, Si23 2.37, Si12 2.38", "Ge15": "Si16 2.42, Si27 2.45, Si31 2.47", "F145": "H146 1.12, Si11 1.90", "H146": "F145 1.12"}, "hirshfeld_charges_e": {"Si11": 0.14, "Ge15": -0.07, "F145": -0.09, "H146": 0.1}, "gap_eV": {"r²SCAN+rVV10": 0.5, "HSE06-D3(BJ)": 0.84}, "dipole_e_Å": -0.26}, {"state": "the path's end", "is": "a minimum", "energy_eV": 2.43, "lengths_Å": {"F145–H146": 0.94, "Ge15–H146": 2.59, "Si11–F145": 2.54}, "stiff_vibrations_per_cm": [3567], "bonded_neighbours_Å": {"Si11": "Si23 2.33, Si27 2.33, Si12 2.33", "Ge15": "Si16 2.42, Si27 2.46, Si31 2.46", "F145": "H146 0.94", "H146": "F145 0.94"}, "hirshfeld_charges_e": {"Si11": 0.12, "Ge15": -0.09, "F145": -0.15, "H146": 0.16}, "gap_eV": {"r²SCAN+rVV10": 0.57, "HSE06-D3(BJ)": 0.92}, "dipole_e_Å": -0.33}, {"state": "the surface after the step", "is": "a minimum", "bonded_neighbours_Å": {"Si11": "Si27 2.32, Si23 2.33, Si12 2.34", "Ge15": "Si16 2.45, Si31 2.47, Si27 2.47"}, "hirshfeld_charges_e": {"Si11": 0.1, "Ge15": -0.06}, "gap_eV": {"r²SCAN+rVV10": 0.59, "HSE06-D3(BJ)": 0.95}, "band_edges_from_the_vacuum_eV": {"r²SCAN+rVV10": {"highest_filled": -5.34, "lowest_empty": -4.75}, "HSE06-D3(BJ)": {"highest_filled": -5.48, "lowest_empty": -4.53}}, "dipole_e_Å": -0.3}, {"state": "the leaving gas", "is": "a molecule of HF", "lengths_Å": {"F145–H146": 0.92}, "stiff_vibrations_per_cm": [4059], "bonded_neighbours_Å": {"F145": "H146 0.92", "H146": "F145 0.92"}, "hirshfeld_charges_e": {"F145": -0.22, "H146": 0.22}, "homo_lumo_gap_eV": {"r²SCAN+rVV10": 9.71, "HSE06-D3(BJ)": 10.73}}]}, "structures": {"about": "Positions in Å of the reacting groups and the atoms that hold them, with the vacuum along +z. The slab is periodic in its plane, so two bonded atoms may be printed a cell apart. The minima and saddles are r²SCAN+rVV10's.", "the path's start": "Si11 8.44 7.67 14.96; Si12 10.82 7.66 14.89; Ge15 8.36 11.55 15.02; Si16 10.81 11.53 14.95; Si23 7.78 5.77 13.74; Si27 7.77 9.59 13.78; Si31 7.80 13.53 13.79; F145 7.86 7.63 16.46; H146 7.85 11.55 16.47", "the saddle": "Si11 8.65 7.85 14.77; Si12 10.97 7.67 15.27; Ge15 8.23 11.42 15.25; Si16 10.54 11.42 14.53; Si23 7.77 5.85 13.85; Si27 7.85 9.68 13.56; Si31 7.77 13.42 13.88; F145 7.94 8.58 16.37; H146 7.95 9.69 16.21", "the path's end": "Si11 8.72 7.74 14.59; Si12 10.96 7.66 15.25; Ge15 8.22 11.53 15.34; Si16 10.50 11.47 14.54; Si23 7.77 5.77 13.77; Si27 7.81 9.71 13.74; Si31 7.80 13.44 13.84; F145 7.67 8.43 16.79; H146 7.73 9.37 16.69"}, "run_times": ["relaxations with the learned potential PET-MAD and D3(BJ) (146 atoms): 157 s on 8 vCPUs (AMD EPYC).", "r²SCAN+rVV10 relaxation in VASP, with the learned potential PET-MAD choosing the steps, 8 runs (144 to 146 atoms): 702 to 4,034 s each on 32 vCPUs (AMD EPYC, Intel Xeon).", "r²SCAN+rVV10 single point in VASP, after a rough start in RPBE, 11 runs (144 to 146 atoms): 1,602 to 4,824 s each on 32 vCPUs (AMD EPYC, Intel Xeon).", "search for the step's paths with the learned potential PET-MAD and D3(BJ) (146 atoms): 841 s on 16 vCPUs (AMD EPYC).", "r²SCAN+rVV10 search for saddles and their ends in VASP, with the learned potential PET-MAD choosing the steps (146 atoms): 15,360 s on 32 vCPUs (AMD EPYC).", "r²SCAN+rVV10 relaxation of a molecule in VASP, with the learned potential PET-MAD choosing the steps (2 atoms): 79 s on 8 vCPUs (AMD EPYC).", "r²SCAN+rVV10 single point of a molecule in VASP, after a rough start in RPBE (2 atoms): 102 s on 8 vCPUs (AMD EPYC).", "rev-vdW-DF2 single point of a molecule in VASP, after a rough start in RPBE (2 atoms): 49 s on 8 vCPUs (AMD EPYC).", "RPBE single point of a molecule in VASP, after a rough start in RPBE (2 atoms): 29 s on 8 vCPUs (AMD EPYC).", "HSE06-D3(BJ) single point of a molecule in VASP, after a rough start in RPBE (2 atoms): 32 s on 8 vCPUs (AMD EPYC).", "rev-vdW-DF2 single point in VASP, after a rough start in RPBE, 4 runs (144 to 146 atoms): 609 to 3,109 s each on 16 vCPUs (AMD EPYC).", "RPBE single point in VASP, after a rough start in RPBE, 4 runs (144 to 146 atoms): 319 to 1,076 s each on 16 vCPUs (AMD EPYC).", "HSE06-D3(BJ) single point in VASP, after a rough start in RPBE, 4 runs (144 to 146 atoms): 1,563 to 2,193 s each on 32 vCPUs (AMD EPYC, Intel Xeon).", "r²SCAN+rVV10 force constants by finite differences in VASP, 4 runs (144 to 146 atoms): 4,681 to 14,167 s each on 32 vCPUs (AMD EPYC).", "r²SCAN+rVV10 force constants by finite differences in VASP (2 atoms): 376 s on 8 vCPUs (AMD EPYC)."]}